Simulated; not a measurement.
{"conductor": "Ag (fcc)", "boundary": "Σ99 (771)[1-10] symmetric tilt boundary", "disorientation_deg": 11.5, "series": ["The resistance of grain boundaries in Ag (fcc): symmetric tilt about [1-10]", "The resistance of the Σ99 (771)[1-10] symmetric tilt boundary in cubic conductors"], "method": "Landauer transmission at zero bias between two semi-infinite perfect crystals, from plane-wave PAW DFT in our DFT code, in r²SCAN, PBEsol and LAK (the meta-GGA of Lebeda, Aschebrock and Kümmel), all on one structure. The junction's potential comes from a slab of 132 atoms, with about 15 Å or more of each crystal, k-points that span 38 Å or more, a Gaussian smearing of 0.1 eV and no search for lower electronic states. Each crystal's potential comes from a bulk run of its own. The plane waves fade out smoothly around 420 eV in r²SCAN, 330 eV in PBEsol and 570 eV in LAK. The conductance per area, G, is averaged over the electrons' energies at 300 K, with the atoms at rest, and is summed over 766 inequivalent k-points in r²SCAN, which the program refined. With G₁ and G₂ the perfect crystals' ballistic conductances, the specific resistance is 1/G − (1/G₁ + 1/G₂)/2, a formula that takes the arriving electrons' directions to be randomised. 1 fΩ m² is 10⁻¹⁵ Ω m². In r²SCAN, PBEsol and LAK we left out the program's second self-consistent run, at 300 K and on refined k-points.", "structure_found_by": "The clean boundary is flat, ordered and at 0 K. 9,277 trials on interatomic potentials, ranked by the learned potential PET-MAD, proposed its forms. r²SCAN relaxed the best in a periodic bicrystal, whose boundaries are about 13 Å apart, and this is the lowest that ended soundly, or the simplest that ties with it. It was then set between two perfect crystals at r²SCAN's lattice, which were held at the offset of that bicrystal's grains, and r²SCAN relaxed the 25 Å between them again, in a slab with about 7 Å or more of each.", "tests": "On 15 ordered grain boundaries in 11 conductors, 25 Å of each crystal in the slab changed the resistance by at most 0.5%. Relaxing a region about 10 Å thicker around each of those boundaries changed its resistance by at most 2%. As a second code, SIESTA with TBtrans repeated 200 of our smaller ordered boundaries in PBEsol, on the same structures and by the same formula. Of those, 95 had a guest, and 183 were drawn at random. It gave no result on 2 more. Our DFT code's whole resistance differed from SIESTA's by a median 1.3%, and by at most 20%.", "lab_check": "This method missed its lab check. As a share of what measured polycrystals show for each boundary crossed, which is itself uncertain by up to twofold, the median resistance of clean coincidence boundaries was about 90% in Al, 20% in Cu and 20% in Ni. Against less certain measurements it was about 50% in Au and 80% in Mo. Aluminium's coherent twin resisted 9 times as much as in its one measurement, in each of two programs. Earlier studies by this method missed too, as real boundaries in bulk metals resisted more than the calculated ones.", "doubts": ["Some of these results are doubtful; see the notes after them."], "results": {"r²SCAN": {"specific_resistance_fOhm_m2": 0.163, "conductance_per_fOhm_m2": 0.7891, "perfect_crystal's_ballistic_conductance_per_fOhm_m2": 0.905, "percent_of_channels_reflected": 12.8, "program's_estimate_of_the_k_sum's_error_in_the_conductance_percent": 0.4}, "PBEsol": {"specific_resistance_fOhm_m2": 0.175, "conductance_per_fOhm_m2": 0.7791, "perfect_crystal's_ballistic_conductance_per_fOhm_m2": 0.902, "percent_of_channels_reflected": 13.7, "program's_estimate_of_the_k_sum's_error_in_the_conductance_percent": 0.4}, "LAK": {"specific_resistance_fOhm_m2": 0.157, "conductance_per_fOhm_m2": 0.7935, "perfect_crystal's_ballistic_conductance_per_fOhm_m2": 0.906, "percent_of_channels_reflected": 12.5, "program's_estimate_of_the_k_sum's_error_in_the_conductance_percent": 0.4}}, "range_across_methods_as_percent_of_their_mean": 11.2, "resistivity_that_one_such_boundary_across_a_line_every_10_nm_would_add_uOhm_cm": {"r²SCAN": 1.63, "PBEsol": 1.75, "LAK": 1.57}, "copper_calculated_likewise": {"boundary": "Σ99 (771)[1-10] symmetric tilt boundary", "specific_resistance_fOhm_m2": {"r²SCAN": 0.082, "PBEsol": 0.081, "LAK": 0.0829}, "this_boundary's_over_that": {"r²SCAN": 2.0, "PBEsol": 2.2, "LAK": 1.9}}, "the_boundary": {"about": "In r²SCAN, for the clean boundary in the periodic bicrystal. A bond joins atoms within 3.5 Å. An atom is disturbed if its neighbours lie, as a root mean square, over a tenth of the shortest bond from their places in either grain. The grains are distorted even in their middles, so the bicrystal's two boundaries interact. ", "lattice_constants_A": [4.105, 4.105, 4.105], "energy_J_m2": 0.358, "excess_volume_A3_per_A2": 0.12, "repeat's_area_A2": 41.9, "the_boundary's_plane_is": "no mirror or glide plane", "disturbed_atoms_per_nm2": 40.6, "net_bonds_missing_per_nm2": 7.2, "shortest_distances_A": {"bicrystal": {"Ag–Ag": 2.7}, "bulk": {"Ag–Ag": 2.9}}}, "its_electrons": {"method": "r²SCAN", "percent_reflected_at_0.15_eV_below_the_Fermi_level_at_it_and_0.15_eV_above": [12, 13, 14], "least_and_most_Bader_charge_e": {"between_the_crystals": {"Ag": [-0.02, 0.01]}, "in_the_lower_crystal": {"Ag": 0.0}}}, "structure": {"repeat_in_the_plane_A": [[2.9027, 0.0, 0.0], [1.4514, 14.4408, 0.0]], "lower_crystal": {"fills_the_heights_below_A": -0.112, "vectors_A": [[-2.9027, 0.0, 0.0], [-1.4514, -14.4408, 0.0], [0.0, -4.0843, 0.4126]], "atoms_A": [["Ag", 2.177, 2.573, 6.283]]}, "atoms_between_A": [["Ag", 2.177, 6.076, 0.088], ["Ag", 2.177, 1.976, 0.509], ["Ag", 3.628, 12.354, 0.913], ["Ag", 3.628, 8.283, 1.32], ["Ag", 0.726, 4.156, 1.73], ["Ag", 0.726, 0.076, 2.171], ["Ag", 2.177, 10.495, 2.567], ["Ag", 2.177, 6.38, 2.937], ["Ag", 2.177, 2.226, 3.403], ["Ag", 3.628, 12.656, 3.836], ["Ag", 3.628, 8.623, 4.176], ["Ag", 0.726, 4.437, 4.556], ["Ag", 0.726, 0.327, 5.126], ["Ag", 2.177, 10.82, 5.486], ["Ag", 2.177, 6.705, 5.74], ["Ag", 2.177, 2.488, 6.263], ["Ag", 3.628, 12.96, 6.849], ["Ag", 3.628, 8.903, 7.041], ["Ag", 0.726, 4.789, 7.316], ["Ag", 0.726, 0.639, 8.224], ["Ag", 2.177, 11.008, 8.429], ["Ag", 2.177, 6.972, 8.569], ["Ag", 2.177, 2.981, 9.009], ["Ag", 3.628, 13.091, 9.827], ["Ag", 3.628, 9.0, 9.961], ["Ag", 0.726, 5.093, 10.127], ["Ag", 2.177, 1.24, 11.053], ["Ag", 2.177, 10.987, 11.362], ["Ag", 2.177, 7.035, 11.522], ["Ag", 2.177, 3.997, 12.24], ["Ag", 2.177, 13.623, 12.358], ["Ag", 3.628, 8.945, 13.006], ["Ag", 0.726, 1.906, 13.488], ["Ag", 0.726, 6.079, 13.799], ["Ag", 3.628, 11.554, 13.779], ["Ag", 3.628, 14.264, 14.792], ["Ag", 2.177, 3.915, 15.092], ["Ag", 2.177, 8.1, 15.362], ["Ag", 2.177, 12.152, 16.083], ["Ag", 0.726, 1.775, 16.38], ["Ag", 0.726, 5.894, 16.667], ["Ag", 3.628, 9.924, 17.06], ["Ag", 3.628, 14.062, 17.668], ["Ag", 2.177, 3.721, 17.97], ["Ag", 2.177, 7.776, 18.313], ["Ag", 2.177, 11.814, 18.851], ["Ag", 0.726, 1.539, 19.253], ["Ag", 0.726, 5.614, 19.588], ["Ag", 3.628, 9.635, 20.011], ["Ag", 3.628, 13.756, 20.486], ["Ag", 2.177, 3.436, 20.864], ["Ag", 2.177, 7.481, 21.25], ["Ag", 2.177, 11.55, 21.689], ["Ag", 0.726, 1.232, 22.104], ["Ag", 0.726, 5.314, 22.498], ["Ag", 3.628, 9.372, 22.91], ["Ag", 3.628, 13.467, 23.335], ["Ag", 2.177, 3.125, 23.745], ["Ag", 2.177, 7.198, 24.151], ["Ag", 2.177, 11.277, 24.563]], "upper_crystal": {"fills_the_heights_above_A": 24.767, "vectors_A": [[2.9027, 0.0, 0.0], [1.4514, 14.4408, 0.0], [0.0, 4.0843, 0.4126]], "atoms_A": [["Ag", 2.177, 11.868, 18.785]]}}, "notes_on_the_results": {"doubts": ["Few or none of the search's random starts led straight to this form, so a lower one may well exist.", "The bicrystal in which it was searched was distorted even in its grains' middles, so thicker grains may have another form.", "An atom moved by 0.2 Å in the last relaxation, so this form differs from the bicrystal's."]}, "run_times": ["r²SCAN relaxation between two leads, in our DFT code (94 atoms): 351 s on 32 vCPUs (AMD EPYC 9755).", "r²SCAN transmission in our DFT code (132 atoms): 126 s on one H100.", "PBEsol transmission in our DFT code (132 atoms): 124 s on one H100.", "LAK transmission in our DFT code (132 atoms): 180 s on one H100."]}